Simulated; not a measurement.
{"formula": "Au6Sn2Sb", "space_group": "C2/m", "property": "Mössbauer parameters", "of": {"nucleus": "197Au"}, "method": {"name": "r²SCAN", "program": "dft", "known_error": "Those of linear gold(I) were 11 to 38% too small, and those of square-planar gold(III) up to 1.9 mm/s off, most of all where the measured one is near zero."}, "notes": ["Spin–orbit coupling is left out, which can move the gradients at and beside Au, Sn and Sb. In our tests it moved some heavy elements' by next to nothing, and Bi's in Bi₂Se₃ by over half."], "values": {"sites": {"Au1": {"isomer_shift_mm_per_s": null, "quadrupole_splitting_mm_per_s": -0.92, "Vzz_1e21_V_per_m2": -7.92, "asymmetry": 0.8, "Vzz_axis": "along a (along its bonds to Au and Sn)"}, "Au2": {"isomer_shift_mm_per_s": null, "quadrupole_splitting_mm_per_s": -1.41, "Vzz_1e21_V_per_m2": -12.5, "asymmetry": 0.65, "Vzz_axis": "along a (along its bonds to Au and Sn)"}, "Au3": {"isomer_shift_mm_per_s": null, "quadrupole_splitting_mm_per_s": -1.28, "Vzz_1e21_V_per_m2": -11.6, "asymmetry": 0.5, "Vzz_axis": "along a (along its bonds to Au and Sb)"}}}, "structure": {"cell": {"a": 8.454, "b": 5.208, "c": 8.7, "beta": 104.52}, "sites": [["Au", "4i", 0.05, 0, 0.6738], ["Au", "4i", 0.2806, 0, 0.3107], ["Au", "4i", 0.33, 0, 0.9778], ["Sn", "4i", 0.3797, 0, 0.6481], ["Sb", "2a", 0, 0, 0]], "relaxed_in": "r²SCAN", "starting_structure": "a calculated one from the Alexandria database"}, "ground_state": {"method": "r²SCAN", "program": "dft", "energy_above_hull_meV_per_atom": 71, "magnetic_order": "none"}, "notes_on_the_results": {"notes": ["The parameters are for atoms at rest. Velocities are for the γ ray of 77.3 keV. The splitting has the sign of eQVzz, for the ground level's tabulated quadrupole moment Q of +547 mb (Stone, IAEA, INDC(NDS)-0833, 2021). A site's number counts its element's sites in the structure's order.", "At Au1 the isomer shift comes out as +1.81 mm/s.", "At Au2 the isomer shift comes out as +2.36 mm/s.", "At Au3 the isomer shift comes out as +1.30 mm/s.", "By Löwdin's projections in the DFT code, Au1's d orbitals hold 9.70 electrons, and dxy + dx²−y² − (dxz + dyz)/2 − dz² is +0.03, with z along the axis of Vzz; Au2's d orbitals hold 9.68 electrons, and dxy + dx²−y² − (dxz + dyz)/2 − dz² is +0.02, with z along the axis of Vzz; Au3's d orbitals hold 9.72 electrons, and dxy + dx²−y² − (dxz + dyz)/2 − dz² is +0.04, with z along the axis of Vzz. These counts move charge from anions to cations, so they compare only between sites with like neighbours, and to about 0.03 electron. A positive imbalance makes Vzz more positive, but uneven p orbitals, which aren't counted, often outweigh it.", "The isomer shift is against a source in Pt, from the density at the nucleus by a straight line that is fitted to the measured shifts of 12 sites. It misses those by nearly a fifth of their range, so the shift isn't given as a value."]}, "run_times": {"this_property": ["r²SCAN single point with electric field gradients (9 atoms, 2,312 k-points): 1.8 min on 16 vCPUs (Intel Xeon).", "r²SCAN single point with electric field gradients on a coarser k-mesh as a check (9 atoms, 1,014 k-points): 4.5 min on 4 vCPUs (Intel Xeon).", "r²SCAN single point (9 atoms, 500 k-points): 12 s on 16 vCPUs (AMD EPYC).", "Together these used 50 vCPU-minutes."]}}